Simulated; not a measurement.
{"step": "TiF4* → TiF3* + F*", "covered_by": "H*, 24 in the cell, or 17.1 a nm²", "face": "Al₃Ti(110)", "about": "Part of a network of reactions for the thermal atomic layer deposition of Al3Ti on itself. The slab was cut from the crystal at rev-vdW-DF2's lattice (a = 3.833, c = 8.610 Å), and is 8.1 Å thick, with its lowest 57% of atoms held and Al outermost. In rev-vdW-DF2 it had the lowest surface energy of 23 endings of 9 low-index faces that aren't polar, each in its smallest cell, at chemical potentials midway between those of the film's equilibria with its two neighbouring solids. In rev-vdW-DF2's tests of this slab with Cl, CO and an adatom, a finer k-mesh than the energies' moved an energy of adsorption by up to 0.03 eV (1.9%), a wider cell (where the site was the same) by 0.007 eV (0.5%), and more held layers by 0.07 eV (4.5%), where the percentages are of those energies' mean size.", "method": "Plane-wave PAW DFT in our DFT code. rev-vdW-DF2 made the structures and vibrations, from starts that learned potentials proposed, and r²SCAN+rVV10, optB88-vdW and RPBE are single points on those structures. optB88-vdW is close kin to rev-vdW-DF2, so their agreement shows little. RPBE has no dispersion, so it binds large fragments too weakly, to the slab and to each other. A star marks what is adsorbed. Energies are electronic, with no zero-point energy unless they say so. PET-MAD ran with D3 dispersion. The slab is Al66Ti18, with its lowest 48 atoms held, in a cell of 1.40 nm² by 25 Å, with a dipole correction. Its k-mesh is 2×2 shifted for structures and 3×3 shifted for energies, which are extrapolated from a Gaussian smearing of 0.2 eV. Each energy had a search for lower electronic states. rev-vdW-DF2's also tested for a magnet, and the other methods have spin only where it found one. In a bond or a structure the slab's atoms are marked (s) and the layer's (l), and z is from the slab's highest atom under the layer alone. Atoms count as bonded within 1.22 times the sum of their covalent radii plus 0.1 Å, and hollows of different stacking aren't told apart. Wavenumbers are with the slab held still, so by the reduced mass the stretch of a bond to one of its atoms is too low, by up to about half where that atom is much the lighter. The layer is held still too, so the stretch of a heavy atom's bond to one of its light atoms can be several times too low. The layer's copies are spectators, and whatever the equation names is added to them. Every structure has that same count, which stay whole on the slab but are arranged anew, and its energy is taken against the layer alone, as its own search arranged it, which needn't be the lowest way. What is added can squeeze the spectators into the rest of a small cell, which can cost more than on a wide face at this coverage. Only a metal atom that is added, bare or in a complex, may bond to spectators, and not if one of its ligands is their like. Any other bond to one counts as another species, and so as another step. Whether such a layer would form, or last at a process's temperature, isn't tested here. Each reactant and product is at its lowest found, in a cell of its own with the whole layer. But TiF4* was sought by landing the free molecule, so a lower form may lie behind a barrier. A path may pass through such a form, and the values still count from the given one.", "the_layer_alone_in_rev-vdW-DF2": {"copies_by_their_bonds": {"H to 2 Al": 11, "H to 1 Al and 1 Ti": 8, "H to 2 Al and 1 Ti": 5}}, "search": "The learned potential PET-MAD began 18 scans and 40 guesses with the bonds half made, tried tops in 64 further arrangements of the spectators, and refined the lowest. DFT tried 3 of its lowest paths, and a lower one may exist. Moves between sites, of the spectators too, are taken to be faster than the step.", "known_errors": ["Against 15 barriers of small molecules on Ru, Rh, Ir and NiAl, derived from measurements (three are those of functionals that match molecular beams, one of them RPBE), the mean absolute error was 0.41 eV (46% of the mean size) in rev-vdW-DF2, 0.50 (55%) in r²SCAN+rVV10, 0.35 (39%) in optB88-vdW and 0.16 (18%) in RPBE. On average rev-vdW-DF2 put the 7 from the gas 0.56 eV (77%) too low, the 5 splittings on the surface 0.29 eV (31%) too low and the 3 recombinations 0.28 eV (22%) too high. In rev-vdW-DF2, 29 differences between them of over 0.2 eV (0.87 on average) were 58% off, and 86% had the right sign. So rev-vdW-DF2 missed our pass mark (0.2 eV and 25%, with differences under 50% off and 85% right in sign). RPBE met it. Trends between faces are barely tested. No measured case had a halogen, a precursor or a large ligand, or was on Mo or a silicide.", "In all 26 whole reactions that were checked against tabulated enthalpies (of metal halides, carbonyls and RuO₄), all four methods put the way from the gaseous precursor to the film too far uphill, by a mean 1.6 to 1.9 eV a molecule (47% to 57% of the mean size). Their spread doesn't show this error, and how it's shared among the steps is unknown.", "That check is of clean faces. Among spectators only two values were checked, water's binding among O on Ru and CO's barrier to burning among O on Rh (with 0.44 of a layer, against the measured 0.5), and the mean absolute error was 0.18 eV (20% of the mean size) in rev-vdW-DF2, 0.33 (37%) in r²SCAN+rVV10, 0.18 (21%) in optB88-vdW and 0.27 (30%) in RPBE. These are too few for a pass.", "A lower arrangement may exist. A fragment that is no step's reactant has seldom had such a start.", "Of 161 random states and tops on covered faces, a search twice as long from another seed found one lower by over 0.1 eV for 29 (18%), by 1.12 eV at most, and only a higher one for 25. It found one for 1 of the 2 that had none.", "In 14 random cases with no spin in the narrower cells, VASP's r²SCAN+rVV10 gave the saddles' heights over their two ends within 0.008 eV of this program's on average (1.0% of their mean size), and 0.04 eV at worst."], "outcome": "The top is a saddle that was converged on DFT's forces, with a negative curvature along its mode. DFT relaxations from its two sides gave the structures before and after it. Those could stop at 0.05 eV/Å, so either may be a shelf and no true minimum.", "top_above_the_reactants_eV": {"covered": {"rev-vdW-DF2": 0.41, "optB88-vdW": 0.46}, "clean": {"rev-vdW-DF2": 1.02, "r²SCAN+rVV10": 1.17, "RPBE": 0.93}}, "top_above_the_free_molecule_eV": {"covered": {"rev-vdW-DF2": -0.59, "r²SCAN+rVV10": -1.09, "optB88-vdW": -0.7, "RPBE": 0.64, "range": "1.73 eV, 229% of their mean size (0.50 eV without RPBE)", "signs": "differ, but only by RPBE's"}, "clean": {"rev-vdW-DF2": -1.32, "r²SCAN+rVV10": -1.52, "optB88-vdW": -1.45, "RPBE": -0.31}}, "rise_of_the_top_from_the_clean_face_eV": {"rev-vdW-DF2": 0.73, "r²SCAN+rVV10": 0.42, "optB88-vdW": 0.75, "RPBE": 0.95, "range": "0.53 eV, 74% of their mean size (0.33 eV without RPBE)", "signs": "agree"}, "entrance": "PET-MAD pressed the molecule through the layer onto the slab and lifted it off in several ways, and DFT relaxed only the highest point of the lowest one or two, with the height of its centre held and springs that keep its bonds from stretching far, which can raise it. A point whose layer then moved by over 0.8 Å is passed over, so the easiest way in may be lower. It lay 3.8 Å from the slab, and at -0.18 eV against the free molecule in rev-vdW-DF2. So no clear barrier over the gas was seen, but the potential may hide one further in. The layer moved by up to 0.3 Å in that relaxation, so a point further in may lie higher.", "rates": {"about": "By transition-state theory, at kT/h over the highest in free energy of the top and the two sides, with no tunnelling, diffusion or count of equivalent paths. Where two fragments meet, a constant is per site, and is to be multiplied by both coverages. The adsorbate's atoms vibrate harmonically on a rigid slab, with imaginary modes and those under 50 cm⁻¹ raised to that, which understates the entropy of what is loosely bound. They leave out the layer's own vibrations and the entropy of its arrangements. The products apart have no energy here, so no rise to them is counted.", "°C": [200, 300, 400], "forward": {"rev-vdW-DF2_zero_point_change_to_the_top_eV": -0.02, "rev-vdW-DF2_prefactor_over_the_top_at_300_°C_per_s": "1.2e+11", "log10_rate_constant_per_s": {"rev-vdW-DF2": [6.9, 7.6, 8.2], "r²SCAN+rVV10": [10.3, 10.4, 10.5], "optB88-vdW": [6.4, 7.2, 7.8], "RPBE": [0.3, 2.2, 3.5], "range": [10.0, 8.2, 7.0], "range_without_RPBE": [3.9, 3.2, 2.7]}}, "from_the_gas": {"about": "Of an ideal gas that is trapped at every collision, and then either leaves or takes this step, on 15 sites a nm². It assumes a free way to where the path begins, which may be a ready hole in the layer, so the real chance may be orders of magnitude lower.", "collisions_per_site_and_s_at_10_Pa": [7300.0, 6600.0, 6100.0], "log10_chance_per_collision_if_the_way_in_is_free": {"rev-vdW-DF2": [-0.1, -0.4, -0.9], "r²SCAN+rVV10": [0.0, 0.0, 0.0], "optB88-vdW": [0.0, -0.1, -0.3], "RPBE": [-12.4, -11.0, -10.1], "range": [12.4, 11.0, 10.1], "range_without_RPBE": [0.1, 0.4, 0.9]}}}, "in_rev-vdW-DF2": {"apart": {"TiF4*": "F to 1 Al; Ti to a spectator's H"}, "along_the_path": {"before": {"eV_against_the_top_on_the_structures_mesh": -0.45, "parting_Ti1–F5_Å": 2.06, "bonded": "Ti to 5 Al; F to 1 Al (×4)"}, "top": {"eV_against_the_top_on_the_structures_mesh": 0.0, "parting_Ti1–F5_Å": 3.75, "bonded": "Ti to 5 Al and 1 Ti; F to 1 Al (×4); Ti to a spectator's H"}, "after": {"eV_against_the_top_on_the_structures_mesh": -0.21, "parting_Ti1–F5_Å": 4.25, "bonded": "Ti to 5 Al and 1 Ti; F to 1 Al (×3); F to 2 Al; Ti to a spectator's H"}}, "at_the_top": {"bonds_to_the_slab_Å": {"Ti1–Al(s)": [2.63, 2.67, 2.76, 2.92, 3.29], "Ti1–Ti(s)": [3.06], "F2–Al(s)": [1.84], "F3–Al(s)": [1.86], "F4–Al(s)": [1.85], "F5–Al(s)": [1.73]}, "own_bonds_Å": {"Ti1–F2": 2.0, "Ti1–F3": 1.99, "Ti1–F4": 2.05}, "bader_charge_e": -2.14, "bader_charges_e": {"Ti1": 1.28, "F2": -0.84, "F3": -0.84, "F4": -0.84, "F5": -0.89}, "work_function_eV": {"the_layer_alone": 4.11, "with_it": 4.48}, "moment_of_the_cell_μB": 0.69, "wavenumbers_cm-1": "54i 123 144 160 169 187 210 236 299 317 340 398 441 489 518", "to_the_nearest_spectators_Å": ["Ti1–H(l) 1.97", "F3–H(l) 2.35", "F4–H(l) 2.42"], "structure_Å": "Ti1 0.00 0.00 1.10; F2 0.49 1.89 1.54; F3 0.17 -1.89 1.71; F4 -1.80 0.79 1.69; F5 -2.85 -2.40 1.51; Ti(s) 1.85 -0.12 -1.34; Al(s) -0.85 -0.21 -1.43; Al(s) 0.59 -2.45 -0.01; Al(s) -2.22 1.61 0.08; Al(s) -2.26 -2.08 -0.08; Al(s) 0.40 2.21 -0.27; H(l) 1.86 -0.27 0.50; H(l) 2.17 -2.82 0.92; H(l) -3.59 0.41 0.11"}}, "notes": ["TiF4* is bound differently on the clean face (Ti to 4 Al and 1 Ti; F to 1 Al (×4)), so the two faces' values are of unlike states."], "run_times": ["a search for a fragment's layers with the learned potential PET-MAD (117 atoms): 3,284 s on 16 vCPUs (AMD EPYC).", "anneals by molecular dynamics, and relaxations with a learned potential, and not DFT (108 atoms): 107 s on one shared H100.", "relaxations with a learned potential, and not DFT (108 atoms): 2 s on one shared H100.", "rev-vdW-DF2 relaxation of a slab in our DFT code, 5 runs (108 atoms): 65 to 154 s each on 16 vCPUs (AMD EPYC, Intel Xeon).", "rev-vdW-DF2 single point on a slab in our DFT code, with a search for lower electronic states, 3 runs (108 atoms): 61 to 296 s each on 16 vCPUs (AMD EPYC, Intel Xeon).", "a search for a fragment's poses with the learned potential PET-MAD (89 atoms): 712 s on 16 vCPUs (Intel Xeon).", "a search for a step's saddles with the learned potential PET-MAD, 2 runs (89 to 113 atoms): 366 to 2,296 s each on 16 vCPUs (AMD EPYC).", "a search for a fragment's poses among spectators with the learned potential PET-MAD (113 atoms): 1,074 s on 16 vCPUs (AMD EPYC).", "rev-vdW-DF2 search for a saddle and its ends in our DFT code, with the learned potential PET-MAD choosing the steps (113 atoms): 1,160 s on 16 vCPUs (AMD EPYC).", "r²SCAN+rVV10 single point on a slab in our DFT code, with a search for lower electronic states (108 atoms): 105 s on 16 vCPUs (AMD EPYC).", "optB88-vdW single point on a slab in our DFT code, with a search for lower electronic states (108 atoms): 50 s on 16 vCPUs (AMD EPYC).", "RPBE single point on a slab in our DFT code, with a search for lower electronic states (108 atoms): 63 s on 16 vCPUs (Intel Xeon).", "rev-vdW-DF2 single point on a slab in our DFT code, with a search for lower electronic states (113 atoms): 118 s on 32 vCPUs (AMD EPYC).", "r²SCAN+rVV10 single point on a slab in our DFT code, with a search for lower electronic states (113 atoms): 221 s on 32 vCPUs (AMD EPYC).", "optB88-vdW single point on a slab in our DFT code, with a search for lower electronic states (113 atoms): 95 s on 32 vCPUs (AMD EPYC).", "RPBE single point on a slab in our DFT code, with a search for lower electronic states (113 atoms): 69 s on 32 vCPUs (AMD EPYC).", "rev-vdW-DF2 force constants of an adsorbate by finite differences in our DFT code (113 atoms): 535 s on 16 vCPUs (AMD EPYC)."]}